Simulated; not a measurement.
{"material": "amorphous Ti₀.₆P₀.₄O₂.₂ on 4H-SiC", "family": "amorphous insulators on GaN and silicon carbide", "design": {"channel": "4H-SiC", "host": "Ti", "guest": "P", "share": 0.4, "nitrogen": 0}, "what": "one periodic stack of amorphous Ti₀.₆P₀.₄O₂.₂ and 4H-SiC(0001), with two interfaces", "formula": "Ti18C120H24O78P12Si120", "method": "Quenched from the melt with the learned potential PET-MAD, and partly relaxed in r²SCAN with the channel's inner planes held. The barriers use this stack's line-up, HSE06 edges for the channel, and dielectric-dependent PBE0 edges for the vibrating glass. The channel is two mirrored halves, whose backs are capped with hydrogen and face each other across a gap.", "check_against_measurements": {"summary": "Barriers for holes were compared with 18 photoemission values from three groups, mostly of simple oxides on GaN. A change of insulator within one group's values was 0.63 eV off, against 1.03 eV for predicting no change, but among the metal oxides alone it was hardly better than predicting no change. Barriers for electrons failed the same check (1.6 eV off, no better than no change), and oxynitrides, the interface's own dipole and the other properties are unchecked.", "properties": {"barrier for holes": {"bar": "missed, with an error in a change of 0.63 eV, where 0.5 was allowed and predicting no change gives 1.03", "least_change_taken_as_resolved": "0.65 eV"}}, "failed": {"barrier for electrons": "an error in a change of 1.63 eV, against a bar of 0.50 and 1.60 for predicting no change"}}, "known_limit": "Against 12 measured cases on GaN and SiC, ten of this method's conduction edges were within about 0.8 eV, as often high as low. MgO's was about 3 eV too low, and that of an oxide of Al and Ti 1.5 eV too high. So a change in the barrier for electrons between insulators was no better than predicting none.", "caveats": ["By our own rule, a cell is partly crystallised if its cations' strongest Bragg peak is over half a perfect crystal's. Glassy ones have 0.15 to 0.4 of it, and some lie between.", "The hybrid's gaps of these glasses can miss those of real films by about 2 eV either way. Silica's is 9.9 eV against a measured 8.9 (Afanas'ev and Stesmans, 2000), and MgO's barriers on GaN are 2.3 eV for holes and 0.1 for electrons, against a measured 1.2 and 2.8 (Supardan and colleagues, 2019)."], "quench_ps": 13.8, "partly_crystallised": false, "strongest_bragg_peak_of_the_cations": 0.26, "barriers_ev": {"electrons": 1.22, "holes": 1.561}, "r2scan_gap_at_one_k_point_ev": 2.853, "largest_force_left_ev_angstrom": 0.074, "structure_from_learned_potential": {"lattice_angstrom": [[9.228, 5.328, 0.0], [-9.228, 5.328, 0.0], [0.0, 0.0, 46.86]], "sites_fractional": [["Si", 0.0017, 0.5036, 0.5843], ["Si", 0.1708, 0.8408, 0.5831], ["Si", 0.0005, 0.0026, 0.584], ["Si", 0.17, 0.3387, 0.5863], ["Si", 0.3352, 0.6773, 0.5858], ["Si", 0.336, 0.1781, 0.587], ["Si", 0.501, 0.5067, 0.5843], ["Si", 0.6732, 0.8373, 0.5842], ["Si", 0.5012, 0.0062, 0.5831], ["Si", 0.6682, 0.3383, 0.5847], ["Si", 0.8349, 0.6719, 0.5832], ["Si", 0.836, 0.171, 0.5839], ["C", 0.1683, 0.6716, 0.5716], ["C", 0.3356, 0.009, 0.5712], ["C", 0.1673, 0.17, 0.5723], ["C", 0.3341, 0.5087, 0.5722], ["C", 0.5044, 0.8382, 0.5722], ["C", 0.5023, 0.3392, 0.5717], ["C", 0.6681, 0.6703, 0.5705], ["C", 0.8354, 0.0044, 0.5709], ["C", 0.6679, 0.1708, 0.5712], ["C", 0.835, 0.5047, 0.5714], ["C", 0.0032, 0.8375, 0.5708], ["C", 0.0031, 0.3375, 0.5714], ["Si", 0.1669, 0.6668, 0.531], ["Si", 0.3336, 0.0024, 0.5309], ["Si", 0.1668, 0.1672, 0.5316], ["Si", 0.333, 0.5018, 0.5315], ["Si", 0.5007, 0.8335, 0.5311], ["Si", 0.5001, 0.334, 0.5313], ["Si", 0.6665, 0.6668, 0.5306], ["Si", 0.8338, 0.0009, 0.5307], ["Si", 0.6666, 0.1673, 0.5309], ["Si", 0.8333, 0.5007, 0.531], ["Si", 0.0009, 0.8341, 0.5306], ["Si", 0.001, 0.3339, 0.5312], ["C", 0.1667, 0.5, 0.5178], ["C", 0.3333, 0.8333, 0.5178], ["C", 0.1667, 1.0, 0.5178], ["C", 0.3333, 0.3333, 0.5178], ["C", 0.5, 0.6667, 0.5178], ["C", 0.5, 0.1667, 0.5178], ["C", 0.6667, 0.5, 0.5178], ["C", 0.8333, 0.8333, 0.5178], ["C", 0.6667, 1.0, 0.5178], ["C", 0.8333, 0.3333, 0.5178], ["C", 0.0, 0.6667, 0.5178], ["C", 0.0, 0.1667, 0.5178], ["Si", 0.1667, 0.5, 0.4773], ["Si", 0.3333, 0.8333, 0.4773], ["Si", 0.1667, 1.0, 0.4773], ["Si", 0.3333, 0.3333, 0.4773], ["Si", 0.5, 0.6667, 0.4773], ["Si", 0.5, 0.1667, 0.4773], ["Si", 0.6667, 0.5, 0.4773], ["Si", 0.8333, 0.8333, 0.4773], ["Si", 0.6667, 1.0, 0.4773], ["Si", 0.8333, 0.3333, 0.4773], ["Si", 0.0, 0.6667, 0.4773], ["Si", 0.0, 0.1667, 0.4773], ["C", 0.1667, 0.6667, 0.4639], ["C", 0.3333, 0.0, 0.4639], ["C", 0.1667, 0.1667, 0.4639], ["C", 0.3333, 0.5, 0.4639], ["C", 0.5, 0.8333, 0.4639], ["C", 0.5, 0.3333, 0.4639], ["C", 0.6667, 0.6667, 0.4639], ["C", 0.8333, 0.0, 0.4639], ["C", 0.6667, 0.1667, 0.4639], ["C", 0.8333, 0.5, 0.4639], ["C", 0.0, 0.8333, 0.4639], ["C", 0.0, 0.3333, 0.4639], ["Si", 0.1667, 0.6667, 0.4236], ["Si", 0.3333, 0.0, 0.4236], ["Si", 0.1667, 0.1667, 0.4236], ["Si", 0.3333, 0.5, 0.4236], ["Si", 0.5, 0.8333, 0.4236], ["Si", 0.5, 0.3333, 0.4236], ["Si", 0.6667, 0.6667, 0.4236], ["Si", 0.8333, 0.0, 0.4236], ["Si", 0.6667, 0.1667, 0.4236], ["Si", 0.8333, 0.5, 0.4236], ["Si", 0.0, 0.8333, 0.4236], ["Si", 0.0, 0.3333, 0.4236], ["C", 1.0, 0.5, 0.4103], ["C", 0.1667, 0.8333, 0.4103], ["C", 0.0, 0.0, 0.4103], ["C", 0.1667, 0.3333, 0.4103], ["C", 0.3333, 0.6667, 0.4103], ["C", 0.3333, 0.1667, 0.4103], ["C", 0.5, 0.5, 0.4103], ["C", 0.6667, 0.8333, 0.4103], ["C", 0.5, 1.0, 0.4103], ["C", 0.6667, 0.3333, 0.4103], ["C", 0.8333, 0.6667, 0.4103], ["C", 0.8333, 0.1667, 0.4103], ["Si", 1.0, 0.5, 0.3699], ["Si", 0.1667, 0.8333, 0.3699], ["Si", 0.0, 0.0, 0.3699], ["Si", 0.1667, 0.3333, 0.3699], ["Si", 0.3333, 0.6667, 0.3699], ["Si", 0.3333, 0.1667, 0.3699], ["Si", 0.5, 0.5, 0.3699], ["Si", 0.6667, 0.8333, 0.3699], ["Si", 0.5, 1.0, 0.3699], ["Si", 0.6667, 0.3333, 0.3699], ["Si", 0.8333, 0.6667, 0.3699], ["Si", 0.8333, 0.1667, 0.3699], ["C", 0.1667, 0.6667, 0.3564], ["C", 0.3333, 0.0, 0.3564], ["C", 0.1667, 0.1667, 0.3564], ["C", 0.3333, 0.5, 0.3564], ["C", 0.5, 0.8333, 0.3564], ["C", 0.5, 0.3333, 0.3564], ["C", 0.6667, 0.6667, 0.3564], ["C", 0.8333, 0.0, 0.3564], ["C", 0.6667, 0.1667, 0.3564], ["C", 0.8333, 0.5, 0.3564], ["C", 0.0, 0.8333, 0.3564], ["C", 0.0, 0.3333, 0.3564], ["H", 0.1667, 0.6667, 0.3336], ["H", 0.3333, 0.0, 0.3336], ["H", 0.1667, 0.1667, 0.3336], ["H", 0.3333, 0.5, 0.3336], ["H", 0.5, 0.8333, 0.3336], ["H", 0.5, 0.3333, 0.3336], ["H", 0.6667, 0.6667, 0.3336], ["H", 0.8333, 0.0, 0.3336], ["H", 0.6667, 0.1667, 0.3336], ["H", 0.8333, 0.5, 0.3336], ["H", 0.0, 0.8333, 0.3336], ["H", 0.0, 0.3333, 0.3336], ["Si", 0.9883, 0.4907, 0.9988], ["Si", 0.1626, 0.8359, 0.998], ["Si", 0.9992, 0.999, 0.0011], ["Si", 0.1585, 0.326, 0.9991], ["Si", 0.3308, 0.6654, 0.001], ["Si", 0.3288, 0.1667, 0.002], ["Si", 0.4994, 0.4994, 0.9986], ["Si", 0.6611, 0.8311, 0.0023], ["Si", 0.4962, 0.9966, 0.0019], ["Si", 0.6661, 0.3332, 0.0003], ["Si", 0.8264, 0.6664, 0.9997], ["Si", 0.8319, 0.1608, 0.0006], ["C", 0.16, 0.6634, 0.0104], ["C", 0.3305, 0.9981, 0.0135], ["C", 0.1632, 0.1659, 0.015], ["C", 0.3293, 0.4964, 0.0116], ["C", 0.4951, 0.831, 0.0154], ["C", 0.4995, 0.3332, 0.013], ["C", 0.6611, 0.6652, 0.014], ["C", 0.8301, 0.9952, 0.0142], ["C", 0.6644, 0.1647, 0.0128], ["C", 0.83, 0.4997, 0.0134], ["C", 0.9968, 0.8306, 0.0132], ["C", 0.9958, 0.3312, 0.0136], ["Si", 0.1648, 0.6659, 0.0529], ["Si", 0.3324, 0.9993, 0.0539], ["Si", 0.1659, 0.1668, 0.0543], ["Si", 0.3327, 0.4991, 0.0531], ["Si", 0.4992, 0.8328, 0.0548], ["Si", 0.5004, 0.3339, 0.0536], ["Si", 0.6657, 0.6663, 0.054], ["Si", 0.8331, 0.9991, 0.0542], ["Si", 0.6664, 0.1667, 0.0537], ["Si", 0.833, 0.5001, 0.0537], ["Si", 0.9997, 0.8328, 0.0535], ["Si", 0.9995, 0.3332, 0.0537], ["C", 0.1667, 0.5, 0.067], ["C", 0.3333, 0.8333, 0.067], ["C", 0.1667, 1.0, 0.067], ["C", 0.3333, 0.3333, 0.067], ["C", 0.5, 0.6667, 0.067], ["C", 0.5, 0.1667, 0.067], ["C", 0.6667, 0.5, 0.067], ["C", 0.8333, 0.8333, 0.067], ["C", 0.6667, 1.0, 0.067], ["C", 0.8333, 0.3333, 0.067], ["C", 0.0, 0.6667, 0.067], ["C", 0.0, 0.1667, 0.067], ["Si", 0.1667, 0.5, 0.1075], ["Si", 0.3333, 0.8333, 0.1075], ["Si", 0.1667, 1.0, 0.1075], ["Si", 0.3333, 0.3333, 0.1075], ["Si", 0.5, 0.6667, 0.1075], ["Si", 0.5, 0.1667, 0.1075], ["Si", 0.6667, 0.5, 0.1075], ["Si", 0.8333, 0.8333, 0.1075], ["Si", 0.6667, 1.0, 0.1075], ["Si", 0.8333, 0.3333, 0.1075], ["Si", 0.0, 0.6667, 0.1075], ["Si", 0.0, 0.1667, 0.1075], ["C", 0.1667, 0.6667, 0.1209], ["C", 0.3333, 0.0, 0.1209], ["C", 0.1667, 0.1667, 0.1209], ["C", 0.3333, 0.5, 0.1209], ["C", 0.5, 0.8333, 0.1209], ["C", 0.5, 0.3333, 0.1209], ["C", 0.6667, 0.6667, 0.1209], ["C", 0.8333, 0.0, 0.1209], ["C", 0.6667, 0.1667, 0.1209], ["C", 0.8333, 0.5, 0.1209], ["C", 0.0, 0.8333, 0.1209], ["C", 0.0, 0.3333, 0.1209], ["Si", 0.1667, 0.6667, 0.1612], ["Si", 0.3333, 0.0, 0.1612], ["Si", 0.1667, 0.1667, 0.1612], ["Si", 0.3333, 0.5, 0.1612], ["Si", 0.5, 0.8333, 0.1612], ["Si", 0.5, 0.3333, 0.1612], ["Si", 0.6667, 0.6667, 0.1612], ["Si", 0.8333, 0.0, 0.1612], ["Si", 0.6667, 0.1667, 0.1612], ["Si", 0.8333, 0.5, 0.1612], ["Si", 0.0, 0.8333, 0.1612], ["Si", 0.0, 0.3333, 0.1612], ["C", 1.0, 0.5, 0.1745], ["C", 0.1667, 0.8333, 0.1745], ["C", 0.0, 0.0, 0.1745], ["C", 0.1667, 0.3333, 0.1745], ["C", 0.3333, 0.6667, 0.1745], ["C", 0.3333, 0.1667, 0.1745], ["C", 0.5, 0.5, 0.1745], ["C", 0.6667, 0.8333, 0.1745], ["C", 0.5, 1.0, 0.1745], ["C", 0.6667, 0.3333, 0.1745], ["C", 0.8333, 0.6667, 0.1745], ["C", 0.8333, 0.1667, 0.1745], ["Si", 1.0, 0.5, 0.2149], ["Si", 0.1667, 0.8333, 0.2149], ["Si", 0.0, 0.0, 0.2149], ["Si", 0.1667, 0.3333, 0.2149], ["Si", 0.3333, 0.6667, 0.2149], ["Si", 0.3333, 0.1667, 0.2149], ["Si", 0.5, 0.5, 0.2149], ["Si", 0.6667, 0.8333, 0.2149], ["Si", 0.5, 1.0, 0.2149], ["Si", 0.6667, 0.3333, 0.2149], ["Si", 0.8333, 0.6667, 0.2149], ["Si", 0.8333, 0.1667, 0.2149], ["C", 0.1667, 0.6667, 0.2284], ["C", 0.3333, 0.0, 0.2284], ["C", 0.1667, 0.1667, 0.2284], ["C", 0.3333, 0.5, 0.2284], ["C", 0.5, 0.8333, 0.2284], ["C", 0.5, 0.3333, 0.2284], ["C", 0.6667, 0.6667, 0.2284], ["C", 0.8333, 0.0, 0.2284], ["C", 0.6667, 0.1667, 0.2284], ["C", 0.8333, 0.5, 0.2284], ["C", 0.0, 0.8333, 0.2284], ["C", 0.0, 0.3333, 0.2284], ["H", 0.1667, 0.6667, 0.2512], ["H", 0.3333, 0.0, 0.2512], ["H", 0.1667, 0.1667, 0.2512], ["H", 0.3333, 0.5, 0.2512], ["H", 0.5, 0.8333, 0.2512], ["H", 0.5, 0.3333, 0.2512], ["H", 0.6667, 0.6667, 0.2512], ["H", 0.8333, 0.0, 0.2512], ["H", 0.6667, 0.1667, 0.2512], ["H", 0.8333, 0.5, 0.2512], ["H", 0.0, 0.8333, 0.2512], ["H", 0.0, 0.3333, 0.2512], ["O", 0.8475, 0.3254, 0.6743], ["O", 0.7867, 0.4813, 0.764], ["P", 0.2389, 0.7644, 0.8504], ["Ti", 0.8463, 0.1154, 0.7981], ["O", 0.6545, 0.0799, 0.8697], ["P", 0.408, 0.2512, 0.897], ["O", 0.1325, 0.3024, 0.965], ["O", 0.2946, 0.961, 0.7728], ["O", 0.8424, 0.8269, 0.6637], ["O", 0.4936, 0.4039, 0.6712], ["O", 0.4862, 0.8949, 0.7291], ["Ti", 0.6681, 0.848, 0.9025], ["O", 0.0464, 0.5256, 0.7717], ["O", 0.8346, 0.1807, 0.6188], ["O", 0.2777, 0.4567, 0.6699], ["O", 0.9542, 0.4604, 0.9633], ["O", 0.9737, 0.9714, 0.619], ["O", 0.3806, 0.0681, 0.7138], ["O", 0.7909, 0.273, 0.9241], ["Ti", 0.5786, 0.9369, 0.8433], ["O", 0.4664, 0.3633, 0.7312], ["O", 0.4988, 0.8311, 0.9223], ["O", 0.2582, 0.8645, 0.8762], ["O", 0.9906, 0.493, 0.6192], ["O", 0.4322, 0.1898, 0.8692], ["P", 0.8386, 0.8331, 0.6329], ["O", 0.7451, 0.1066, 0.7673], ["P", 0.1039, 0.1926, 0.7622], ["Ti", 0.5841, 0.4908, 0.7043], ["Ti", 0.0789, 0.4125, 0.7455], ["O", 0.4932, 0.0156, 0.8124], ["O", 0.0713, 0.0693, 0.918], ["O", 0.8371, 0.697, 0.6182], ["P", 0.7981, 0.8329, 0.727], ["O", 0.9262, 0.3949, 0.7234], ["O", 0.0309, 0.2799, 0.9111], ["O", 0.5382, 0.374, 0.9116], ["Ti", 0.9814, 0.1595, 0.9416], ["Ti", 0.2634, 0.0213, 0.8517], ["O", 0.5144, 0.5046, 0.9641], ["O", 0.7395, 0.6782, 0.7164], ["O", 0.3284, 0.7017, 0.6879], ["Ti", 0.3992, 0.1843, 0.7426], ["O", 0.3844, 0.7741, 0.8439], ["P", 0.3366, 0.8634, 0.6325], ["P", 0.8168, 0.3968, 0.9428], ["O", 0.2993, 0.3057, 0.89], ["O", 0.336, 0.7219, 0.6216], ["Ti", 0.1115, 0.8765, 0.7514], ["O", 0.6843, 0.6951, 0.9158], ["Ti", 0.187, 0.0269, 0.9437], ["O", 0.6862, 0.337, 0.6195], ["O", 0.012, 0.2045, 0.7379], ["O", 0.1881, 0.3518, 0.7717], ["Ti", 0.0993, 0.1813, 0.885], ["Ti", 0.3603, 0.3719, 0.6426], ["P", 0.3301, 0.5632, 0.6948], ["O", 0.6321, 0.8331, 0.9667], ["Ti", 0.6815, 0.9963, 0.7347], ["O", 0.6976, 0.1616, 0.7132], ["P", 0.4068, 0.067, 0.7953], ["O", 0.3394, 0.9033, 0.6628], ["O", 0.3145, 0.1638, 0.9676], ["O", 0.0005, 0.7315, 0.7749], ["O", 0.171, 0.7982, 0.7246], ["O", 0.1995, 0.1269, 0.7527], ["O", 0.8034, 0.6613, 0.9659], ["O", 0.0052, 0.0925, 0.786], ["O", 0.6825, 0.3429, 0.9646], ["O", 0.4951, 0.9702, 0.966], ["O", 0.494, 0.5101, 0.6189], ["P", 0.7893, 0.3207, 0.7052], ["O", 0.128, 0.6017, 0.853], ["O", 0.6269, 0.8208, 0.8667], ["O", 0.8379, 0.1452, 0.9667], ["O", 0.2234, 0.4982, 0.7206], ["O", 0.4768, 0.9907, 0.6185], ["O", 0.8516, 0.3688, 0.8678], ["O", 0.3438, 0.2071, 0.6213], ["O", 0.1215, 0.0473, 0.8619], ["O", 0.1947, 0.8411, 0.8279], ["O", 0.779, 0.9404, 0.7073], ["O", 0.9233, 0.2959, 0.8131], ["O", 0.9613, 0.1879, 0.8625], ["Ti", 0.9577, 0.4443, 0.8369], ["Ti", 0.3449, 0.8765, 0.7057], ["O", 0.7019, 0.8356, 0.6193], ["O", 0.4787, 0.5963, 0.7051], ["O", 0.9616, 0.8918, 0.7335], ["O", 0.9066, 0.547, 0.8129], ["Ti", 0.8401, 0.3357, 0.6362], ["P", 0.4958, 0.8339, 0.9541], ["P", 0.9229, 0.5615, 0.7795], ["O", 0.82, 0.5174, 0.9254], ["O", 0.7189, 0.8486, 0.7534], ["O", 0.7081, 0.4029, 0.7043], ["O", 0.1964, 0.8509, 0.6186], ["Ti", 0.6622, 0.5492, 0.9368], ["O", 0.1686, 0.8647, 0.9634], ["O", 0.5055, 0.1972, 0.7755], ["O", 0.3251, 0.1153, 0.8157], ["Ti", 0.8322, 0.2057, 0.8864], ["O", 0.19, 0.3445, 0.6203], ["O", 0.8068, 0.0278, 0.9119], ["O", 0.013, 0.0104, 0.9665], ["O", 0.3323, 0.1126, 0.9163], ["O", 0.7234, 0.969, 0.8196], ["O", 0.3583, 0.6968, 0.9655]]}, "structure_after_r2scan": {"lattice_angstrom": [[9.228, 5.328, 0.0], [-9.228, 5.328, 0.0], [0.0, 0.0, 46.86]], "sites_fractional": [["Si", 0.0019, 0.501, 0.5845], ["Si", 0.1713, 0.8381, 0.5835], ["Si", 0.0006, 0.0004, 0.5841], ["Si", 0.172, 0.3366, 0.5866], ["Si", 0.3356, 0.6739, 0.5855], ["Si", 0.3367, 0.1744, 0.5867], ["Si", 0.5021, 0.5044, 0.5844], ["Si", 0.6731, 0.8352, 0.5841], ["Si", 0.5014, 0.0034, 0.5834], ["Si", 0.6689, 0.3361, 0.5849], ["Si", 0.8352, 0.6697, 0.5831], ["Si", 0.8365, 0.1693, 0.5838], ["C", 0.1684, 0.6692, 0.5716], ["C", 0.336, 0.0062, 0.5712], ["C", 0.1675, 0.1676, 0.5723], ["C", 0.3352, 0.5066, 0.5721], ["C", 0.5047, 0.8363, 0.572], ["C", 0.503, 0.3371, 0.5717], ["C", 0.6684, 0.6684, 0.5704], ["C", 0.8358, 0.0028, 0.5708], ["C", 0.6679, 0.1685, 0.5713], ["C", 0.8355, 0.5029, 0.5714], ["C", 0.0041, 0.8357, 0.5709], ["C", 0.0044, 0.3357, 0.5715], ["Si", 0.1667, 0.6663, 0.5311], ["Si", 0.3336, 0.002, 0.5311], ["Si", 0.1666, 0.1666, 0.5317], ["Si", 0.3332, 0.5015, 0.5316], ["Si", 0.501, 0.8332, 0.5312], ["Si", 0.5005, 0.3337, 0.5314], ["Si", 0.6663, 0.6664, 0.5307], ["Si", 0.8339, 0.0008, 0.5308], ["Si", 0.6664, 0.1668, 0.531], ["Si", 0.8333, 0.5004, 0.5311], ["Si", 0.0013, 0.8339, 0.5308], ["Si", 0.0014, 0.3336, 0.5313], ["C", 0.1667, 0.5, 0.5178], ["C", 0.3333, 0.8333, 0.5178], ["C", 0.1667, 1.0, 0.5178], ["C", 0.3333, 0.3333, 0.5178], ["C", 0.5, 0.6667, 0.5178], ["C", 0.5, 0.1667, 0.5178], ["C", 0.6667, 0.5, 0.5178], ["C", 0.8333, 0.8333, 0.5178], ["C", 0.6667, 1.0, 0.5178], ["C", 0.8333, 0.3333, 0.5178], ["C", 0.0, 0.6667, 0.5178], ["C", 0.0, 0.1667, 0.5178], ["Si", 0.1667, 0.5, 0.4773], ["Si", 0.3333, 0.8333, 0.4773], ["Si", 0.1667, 1.0, 0.4773], ["Si", 0.3333, 0.3333, 0.4773], ["Si", 0.5, 0.6667, 0.4773], ["Si", 0.5, 0.1667, 0.4773], ["Si", 0.6667, 0.5, 0.4773], ["Si", 0.8333, 0.8333, 0.4773], ["Si", 0.6667, 1.0, 0.4773], ["Si", 0.8333, 0.3333, 0.4773], ["Si", 0.0, 0.6667, 0.4773], ["Si", 0.0, 0.1667, 0.4773], ["C", 0.1667, 0.6667, 0.4639], ["C", 0.3333, 0.0, 0.4639], ["C", 0.1667, 0.1667, 0.4639], ["C", 0.3333, 0.5, 0.4639], ["C", 0.5, 0.8333, 0.4639], ["C", 0.5, 0.3333, 0.4639], ["C", 0.6667, 0.6667, 0.4639], ["C", 0.8333, 0.0, 0.4639], ["C", 0.6667, 0.1667, 0.4639], ["C", 0.8333, 0.5, 0.4639], ["C", 0.0, 0.8333, 0.4639], ["C", 0.0, 0.3333, 0.4639], ["Si", 0.1667, 0.6667, 0.4236], ["Si", 0.3333, 0.0, 0.4236], ["Si", 0.1667, 0.1667, 0.4236], ["Si", 0.3333, 0.5, 0.4236], ["Si", 0.5, 0.8333, 0.4236], ["Si", 0.5, 0.3333, 0.4236], ["Si", 0.6667, 0.6667, 0.4236], ["Si", 0.8333, 0.0, 0.4236], ["Si", 0.6667, 0.1667, 0.4236], ["Si", 0.8333, 0.5, 0.4236], ["Si", 0.0, 0.8333, 0.4236], ["Si", 0.0, 0.3333, 0.4236], ["C", 1.0, 0.5, 0.4103], ["C", 0.1667, 0.8333, 0.4103], ["C", 0.0, 0.0, 0.4103], ["C", 0.1667, 0.3333, 0.4103], ["C", 0.3333, 0.6667, 0.4103], ["C", 0.3333, 0.1667, 0.4103], ["C", 0.5, 0.5, 0.4103], ["C", 0.6667, 0.8333, 0.4103], ["C", 0.5, 1.0, 0.4103], ["C", 0.6667, 0.3333, 0.4103], ["C", 0.8333, 0.6667, 0.4103], ["C", 0.8333, 0.1667, 0.4103], ["Si", 1.0, 0.5, 0.3699], ["Si", 0.1667, 0.8333, 0.3699], ["Si", 0.0, 0.0, 0.3699], ["Si", 0.1667, 0.3333, 0.3699], ["Si", 0.3333, 0.6667, 0.3699], ["Si", 0.3333, 0.1667, 0.3699], ["Si", 0.5, 0.5, 0.3699], ["Si", 0.6667, 0.8333, 0.3699], ["Si", 0.5, 1.0, 0.3699], ["Si", 0.6667, 0.3333, 0.3699], ["Si", 0.8333, 0.6667, 0.3699], ["Si", 0.8333, 0.1667, 0.3699], ["C", 0.1667, 0.6667, 0.3564], ["C", 0.3333, 0.0, 0.3564], ["C", 0.1667, 0.1667, 0.3564], ["C", 0.3333, 0.5, 0.3564], ["C", 0.5, 0.8333, 0.3564], ["C", 0.5, 0.3333, 0.3564], ["C", 0.6667, 0.6667, 0.3564], ["C", 0.8333, 0.0, 0.3564], ["C", 0.6667, 0.1667, 0.3564], ["C", 0.8333, 0.5, 0.3564], ["C", 0.0, 0.8333, 0.3564], ["C", 0.0, 0.3333, 0.3564], ["H", 0.1667, 0.6667, 0.3336], ["H", 0.3333, 0.0, 0.3336], ["H", 0.1667, 0.1667, 0.3336], ["H", 0.3333, 0.5, 0.3336], ["H", 0.5, 0.8333, 0.3336], ["H", 0.5, 0.3333, 0.3336], ["H", 0.6667, 0.6667, 0.3336], ["H", 0.8333, 0.0, 0.3336], ["H", 0.6667, 0.1667, 0.3336], ["H", 0.8333, 0.5, 0.3336], ["H", 0.0, 0.8333, 0.3336], ["H", 0.0, 0.3333, 0.3336], ["Si", 0.9896, 0.4902, 0.9989], ["Si", 0.1629, 0.8336, 0.9985], ["Si", 0.9996, 0.9973, 0.0012], ["Si", 0.1593, 0.3249, 0.9989], ["Si", 0.3311, 0.664, 0.0009], ["Si", 0.3293, 0.165, 0.0017], ["Si", 0.4997, 0.4973, 0.9986], ["Si", 0.6614, 0.8297, 0.0022], ["Si", 0.4965, 0.9953, 0.0018], ["Si", 0.6674, 0.3314, 1.0], ["Si", 0.8267, 0.6645, 0.9997], ["Si", 0.8331, 0.1596, 0.0004], ["C", 0.1607, 0.662, 0.0107], ["C", 0.3311, 0.997, 0.0135], ["C", 0.1642, 0.1648, 0.0149], ["C", 0.3298, 0.4953, 0.0116], ["C", 0.4955, 0.8299, 0.0154], ["C", 0.5003, 0.3313, 0.0128], ["C", 0.6616, 0.6641, 0.0139], ["C", 0.8305, 0.9939, 0.0141], ["C", 0.6652, 0.1632, 0.0126], ["C", 0.8305, 0.4982, 0.0134], ["C", 0.9968, 0.829, 0.0132], ["C", 0.9967, 0.3304, 0.0134], ["Si", 0.1648, 0.6655, 0.0529], ["Si", 0.3326, 0.9992, 0.0538], ["Si", 0.166, 0.1666, 0.0542], ["Si", 0.3327, 0.4987, 0.053], ["Si", 0.4992, 0.8326, 0.0547], ["Si", 0.5005, 0.3334, 0.0534], ["Si", 0.6657, 0.6662, 0.0538], ["Si", 0.8331, 0.9987, 0.0541], ["Si", 0.6665, 0.1664, 0.0535], ["Si", 0.833, 0.4997, 0.0535], ["Si", 0.9994, 0.8324, 0.0535], ["Si", 0.9996, 0.3329, 0.0535], ["C", 0.1667, 0.5, 0.067], ["C", 0.3333, 0.8333, 0.067], ["C", 0.1667, 1.0, 0.067], ["C", 0.3333, 0.3333, 0.067], ["C", 0.5, 0.6667, 0.067], ["C", 0.5, 0.1667, 0.067], ["C", 0.6667, 0.5, 0.067], ["C", 0.8333, 0.8333, 0.067], ["C", 0.6667, 1.0, 0.067], ["C", 0.8333, 0.3333, 0.067], ["C", 0.0, 0.6667, 0.067], ["C", 0.0, 0.1667, 0.067], ["Si", 0.1667, 0.5, 0.1075], ["Si", 0.3333, 0.8333, 0.1075], ["Si", 0.1667, 1.0, 0.1075], ["Si", 0.3333, 0.3333, 0.1075], ["Si", 0.5, 0.6667, 0.1075], ["Si", 0.5, 0.1667, 0.1075], ["Si", 0.6667, 0.5, 0.1075], ["Si", 0.8333, 0.8333, 0.1075], ["Si", 0.6667, 1.0, 0.1075], ["Si", 0.8333, 0.3333, 0.1075], ["Si", 0.0, 0.6667, 0.1075], ["Si", 0.0, 0.1667, 0.1075], ["C", 0.1667, 0.6667, 0.1209], ["C", 0.3333, 0.0, 0.1209], ["C", 0.1667, 0.1667, 0.1209], ["C", 0.3333, 0.5, 0.1209], ["C", 0.5, 0.8333, 0.1209], ["C", 0.5, 0.3333, 0.1209], ["C", 0.6667, 0.6667, 0.1209], ["C", 0.8333, 0.0, 0.1209], ["C", 0.6667, 0.1667, 0.1209], ["C", 0.8333, 0.5, 0.1209], ["C", 0.0, 0.8333, 0.1209], ["C", 0.0, 0.3333, 0.1209], ["Si", 0.1667, 0.6667, 0.1612], ["Si", 0.3333, 0.0, 0.1612], ["Si", 0.1667, 0.1667, 0.1612], ["Si", 0.3333, 0.5, 0.1612], ["Si", 0.5, 0.8333, 0.1612], ["Si", 0.5, 0.3333, 0.1612], ["Si", 0.6667, 0.6667, 0.1612], ["Si", 0.8333, 0.0, 0.1612], ["Si", 0.6667, 0.1667, 0.1612], ["Si", 0.8333, 0.5, 0.1612], ["Si", 0.0, 0.8333, 0.1612], ["Si", 0.0, 0.3333, 0.1612], ["C", 1.0, 0.5, 0.1745], ["C", 0.1667, 0.8333, 0.1745], ["C", 0.0, 0.0, 0.1745], ["C", 0.1667, 0.3333, 0.1745], ["C", 0.3333, 0.6667, 0.1745], ["C", 0.3333, 0.1667, 0.1745], ["C", 0.5, 0.5, 0.1745], ["C", 0.6667, 0.8333, 0.1745], ["C", 0.5, 1.0, 0.1745], ["C", 0.6667, 0.3333, 0.1745], ["C", 0.8333, 0.6667, 0.1745], ["C", 0.8333, 0.1667, 0.1745], ["Si", 1.0, 0.5, 0.2149], ["Si", 0.1667, 0.8333, 0.2149], ["Si", 0.0, 0.0, 0.2149], ["Si", 0.1667, 0.3333, 0.2149], ["Si", 0.3333, 0.6667, 0.2149], ["Si", 0.3333, 0.1667, 0.2149], ["Si", 0.5, 0.5, 0.2149], ["Si", 0.6667, 0.8333, 0.2149], ["Si", 0.5, 1.0, 0.2149], ["Si", 0.6667, 0.3333, 0.2149], ["Si", 0.8333, 0.6667, 0.2149], ["Si", 0.8333, 0.1667, 0.2149], ["C", 0.1667, 0.6667, 0.2284], ["C", 0.3333, 0.0, 0.2284], ["C", 0.1667, 0.1667, 0.2284], ["C", 0.3333, 0.5, 0.2284], ["C", 0.5, 0.8333, 0.2284], ["C", 0.5, 0.3333, 0.2284], ["C", 0.6667, 0.6667, 0.2284], ["C", 0.8333, 0.0, 0.2284], ["C", 0.6667, 0.1667, 0.2284], ["C", 0.8333, 0.5, 0.2284], ["C", 0.0, 0.8333, 0.2284], ["C", 0.0, 0.3333, 0.2284], ["H", 0.1667, 0.6667, 0.2512], ["H", 0.3333, 0.0, 0.2512], ["H", 0.1667, 0.1667, 0.2512], ["H", 0.3333, 0.5, 0.2512], ["H", 0.5, 0.8333, 0.2512], ["H", 0.5, 0.3333, 0.2512], ["H", 0.6667, 0.6667, 0.2512], ["H", 0.8333, 0.0, 0.2512], ["H", 0.6667, 0.1667, 0.2512], ["H", 0.8333, 0.5, 0.2512], ["H", 0.0, 0.8333, 0.2512], ["H", 0.0, 0.3333, 0.2512], ["O", 0.8611, 0.3115, 0.6742], ["O", 0.8091, 0.4774, 0.762], ["P", 0.2589, 0.7515, 0.8471], ["Ti", 0.8635, 0.0956, 0.799], ["O", 0.6646, 0.063, 0.8702], ["P", 0.4138, 0.2396, 0.8976], ["O", 0.1353, 0.3002, 0.9648], ["O", 0.3188, 0.952, 0.7732], ["O", 0.8393, 0.819, 0.6633], ["O", 0.5095, 0.3934, 0.6697], ["O", 0.5044, 0.8746, 0.7287], ["Ti", 0.6667, 0.8419, 0.9032], ["O", 0.0605, 0.5058, 0.7725], ["O", 0.8356, 0.1788, 0.6187], ["O", 0.286, 0.4356, 0.6717], ["O", 0.9583, 0.4616, 0.9634], ["O", 0.9727, 0.9675, 0.619], ["O", 0.3969, 0.0507, 0.7144], ["O", 0.8053, 0.2748, 0.9238], ["Ti", 0.5906, 0.9211, 0.8434], ["O", 0.4736, 0.3483, 0.7295], ["O", 0.4986, 0.8296, 0.9223], ["O", 0.2951, 0.8549, 0.8734], ["O", 0.9908, 0.4882, 0.6194], ["O", 0.4459, 0.1812, 0.8702], ["P", 0.8372, 0.8287, 0.6327], ["O", 0.7603, 0.0817, 0.7681], ["P", 0.1189, 0.1734, 0.7628], ["Ti", 0.5985, 0.4743, 0.7028], ["Ti", 0.0955, 0.3955, 0.7461], ["O", 0.5144, 0.0161, 0.8136], ["O", 0.0716, 0.0546, 0.9181], ["O", 0.8367, 0.6934, 0.618], ["P", 0.8179, 0.8114, 0.7272], ["O", 0.9443, 0.3778, 0.7232], ["O", 0.0385, 0.2674, 0.91], ["O", 0.5398, 0.3619, 0.9131], ["Ti", 0.9858, 0.1542, 0.942], ["Ti", 0.2848, 0.0108, 0.8516], ["O", 0.5146, 0.5001, 0.9642], ["O", 0.7604, 0.6605, 0.7147], ["O", 0.3398, 0.6832, 0.6879], ["Ti", 0.4173, 0.1736, 0.7421], ["O", 0.3985, 0.7562, 0.8376], ["P", 0.338, 0.8556, 0.6326], ["P", 0.8225, 0.3953, 0.9425], ["O", 0.3051, 0.2925, 0.8896], ["O", 0.3372, 0.7152, 0.6213], ["Ti", 0.1349, 0.8621, 0.7521], ["O", 0.6777, 0.6869, 0.9165], ["Ti", 0.1894, 0.019, 0.9442], ["O", 0.6879, 0.3337, 0.6197], ["O", 0.0271, 0.1865, 0.7386], ["O", 0.202, 0.3314, 0.7727], ["Ti", 0.1063, 0.1613, 0.8847], ["Ti", 0.3665, 0.3627, 0.6422], ["P", 0.3458, 0.5479, 0.6956], ["O", 0.6315, 0.831, 0.9666], ["Ti", 0.6999, 0.9736, 0.7352], ["O", 0.7199, 0.1408, 0.7134], ["P", 0.4266, 0.0624, 0.7957], ["O", 0.3416, 0.8856, 0.6634], ["O", 0.3162, 0.1605, 0.9673], ["O", 0.0271, 0.7189, 0.7763], ["O", 0.1912, 0.7772, 0.7262], ["O", 0.2157, 0.1102, 0.7527], ["O", 0.8045, 0.6575, 0.9659], ["O", 0.0205, 0.0704, 0.7862], ["O", 0.6868, 0.3393, 0.9641], ["O", 0.4943, 0.9679, 0.9659], ["O", 0.4972, 0.5055, 0.6191], ["P", 0.8048, 0.3003, 0.7055], ["O", 0.1457, 0.5903, 0.8513], ["O", 0.6249, 0.8002, 0.8675], ["O", 0.8417, 0.1442, 0.9665], ["O", 0.2467, 0.4859, 0.7225], ["O", 0.4768, 0.9851, 0.6188], ["O", 0.8681, 0.3554, 0.8665], ["O", 0.3458, 0.1986, 0.6211], ["O", 0.1402, 0.0307, 0.8628], ["O", 0.2068, 0.8292, 0.8268], ["O", 0.8034, 0.9248, 0.7084], ["O", 0.9438, 0.2788, 0.8129], ["O", 0.9627, 0.1594, 0.8628], ["Ti", 0.9742, 0.4294, 0.836], ["Ti", 0.3615, 0.8589, 0.7062], ["O", 0.7014, 0.8325, 0.6191], ["O", 0.4978, 0.5845, 0.7042], ["O", 0.9807, 0.8692, 0.7341], ["O", 0.9136, 0.5253, 0.8123], ["Ti", 0.8412, 0.3317, 0.6366], ["P", 0.4951, 0.8316, 0.9541], ["P", 0.9403, 0.5481, 0.7793], ["O", 0.8218, 0.5142, 0.9252], ["O", 0.7348, 0.8209, 0.7534], ["O", 0.7157, 0.3748, 0.7052], ["O", 0.1988, 0.8465, 0.619], ["Ti", 0.6625, 0.5434, 0.9376], ["O", 0.1685, 0.8581, 0.9638], ["O", 0.5228, 0.1925, 0.7757], ["O", 0.3401, 0.107, 0.8156], ["Ti", 0.8434, 0.1926, 0.8868], ["O", 0.1973, 0.3423, 0.6204], ["O", 0.8099, 0.0196, 0.9135], ["O", 0.014, 0.0069, 0.9665], ["O", 0.334, 0.0986, 0.9163], ["O", 0.7392, 0.9516, 0.8209], ["O", 0.3579, 0.6944, 0.9654]]}, "definitions": "The barrier for holes is the channel's valence edge less the insulator's, and that for electrons is the insulator's conduction edge less the channel's. By our own rule, the glass's valence edge passes over one filled level for every 20 anions, which in oxides usually puts it 0.2 to 0.7 eV under the highest, and with nitrogen can put it further. Its conduction edge passes over up to as many empty levels that are spread over fewer than ten atoms.", "run_times": ["r²SCAN and HSE06 on the channel's crystal (8 atoms): 8 s on 16 vCPUs (Intel Xeon).", "melt, quench and vibrations of the glass with PET-MAD, 6 runs (112 atoms): 2,794 to 4,199 s each on 4 vCPUs (AMD EPYC).", "r²SCAN relaxation of the glass in the DFT code, 6 runs (112 atoms): 216 to 617 s each on 16 vCPUs (AMD EPYC, Intel Xeon).", "levels of the glass in the DFT code, once with HSE06 and twice with dielectric-dependent PBE0, 6 runs (112 atoms): 343 to 1,052 s each on 16 vCPUs (AMD EPYC, Intel Xeon).", "melt and quench of the insulator on the channel with PET-MAD, 10 runs (276 atoms): 837 to 1,934 s each on 16 vCPUs (AMD EPYC, Intel Xeon).", "r²SCAN relaxation of the stack in the DFT code, 10 runs (372 atoms): 273 to 814 s each on 16 vCPUs (Intel Xeon)."]}